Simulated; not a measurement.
{"formula": "Ni7GeSb2", "space_group": "I4/mmm", "property": "Bader charges", "method": {"name": "r²SCAN, with Bader's analysis of the density", "program": "our DFT code", "known_error": "In our tests on over 100 crystals, our DFT code's and VASP's mean charges of an element differed by 0.01 e in the median, and by about 0.3 e at most, in perchlorates, where our DFT code's match a calculation with all the electrons."}, "notes": ["Sites are numbered by element in the order of the structure's list, and are given only where an element's atoms differ by 0.05 e or more.", "A Bader charge is not an oxidation state: in a salt it's usually smaller, and in an alloy it also counts how the atoms share the space.", "Our own script averages the atoms' charges, and gives any maximum of the density on a bond between two like atoms of a non-metal or metalloid to those atoms.", "Electrons between the atoms, as in an electride, count as an atom's unless the density has a maximum there.", "The values leave out spin–orbit coupling."], "values": {"mean_charges_e": {"Ni": -0.09, "Ge": 0.19, "Sb": 0.23}, "charges_of_unlike_sites_e": {"Ni1": -0.06, "Ni2": -0.11, "Ni3": -0.09}, "mean_basin_volumes_Å3": {"Ni": 12.1, "Ge": 12.4, "Sb": 20.0}}, "structure": {"cell": {"a": 3.602, "c": 21.107}, "sites": [["Ni", "2a", 0, 0, 0], ["Ni", "4d", 0, 0.5, 0.25], ["Ni", "8g", 0, 0.5, 0.0798], ["Ge", "2b", 0, 0, 0.5], ["Sb", "4e", 0, 0, 0.165]], "relaxed_in": "r²SCAN", "starting_structure": "a calculated one from the Alexandria database"}, "ground_state": {"method": "r²SCAN", "program": "our DFT code", "energy_above_hull_meV_per_atom": 78, "magnetic_order": "none"}, "run_times": {"this_property": ["Our DFT code, r²SCAN single point with Bader charges (10 atoms, 675 k-points): 43 s on 4 vCPUs (Intel Xeon)."]}}